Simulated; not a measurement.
{"formula": "K2LiIrH6", "space_group": "P-3m1", "property": "band gap", "method": {"name": "HSE06, without phonons or spin–orbit coupling, but for the values that name the coupling", "program": "dft", "known_error": "In our tests on nine compounds of Pd, Pt or Ir without moments, none an oxide, fluoride or chloride, HSE06 missed the measured gap by 0.3 eV on average, either way."}, "notes": ["If this gap lies between the filled and the empty d levels of Ir, excitations within that shell can absorb light far below it.", "The change that spin–orbit coupling makes to the gap is from HSE06 made self-consistent with it."], "values": {"band_gap_eV": 4.63, "gap_type": "indirect", "valence_top_at": "M", "conduction_bottom_at": "L", "least_direct_gap_eV": 4.69, "least_direct_gap_at": "L", "band_gap_with_spin_orbit_eV": 4.3, "least_direct_gap_with_spin_orbit_eV": 4.4}, "structure": {"cell": {"a": 5.724, "c": 4.919}, "sites": [["K", "2d", "1/3", "2/3", 0.2854], ["Li", "1a", 0, 0, 0], ["Ir", "1b", 0, 0, 0.5], ["H", "6i", 0.1381, 0.8619, 0.6984]], "relaxed_in": "r²SCAN", "starting_structure": "a calculated one from the Alexandria database"}, "ground_state": {"method": "r²SCAN", "program": "dft", "energy_above_hull_meV_per_atom": 0, "band_gap_eV": 3.66, "band_gap_with_spin_orbit_eV": 3.37, "magnetic_order": "none"}, "run_times": {"this_property": ["HSE06 single point (10 atoms, 48 k-points): 6 s on 16 vCPUs (Intel Xeon).", "HSE06 single point with band energies (10 atoms, 36 k-points, bands at 2 k-points): 8 s on 16 vCPUs (Intel Xeon).", "HSE06+SOC single point with band energies (10 atoms, 36 k-points, bands at 2 k-points): 56 s on 16 vCPUs (Intel Xeon).", "Together these used 19 vCPU-minutes."]}}